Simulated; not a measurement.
{"fragment": "RhCl(PF3)2", "formula": "RhP2ClF6", "covered_by": "NH*, 14 in the cell, or 7.9 a nm²", "face": "Rh(211)", "about": "Part of a network of reactions for the thermal atomic layer deposition of Rh on itself. The slab was cut from the crystal at rev-vdW-DF2's lattice (a = 3.811 Å), and is 8.4 Å thick, with its lowest 50% of atoms held. It has (111) terraces three atoms wide, between (100) steps. In rev-vdW-DF2's tests of this slab with Cl, CO and an adatom, a finer k-mesh than the energies' moved an energy of adsorption by up to 0.02 eV (1.3%), a wider cell (where the site was the same) by 0.006 eV (0.4%), and more held layers by 0.03 eV (1.7%), where the percentages are of those energies' mean size. The clean slab has no moment in rev-vdW-DF2, but r²SCAN+rVV10 has a magnetic state that is 2 meV an atom lower, which isn't used.", "method": "Plane-wave PAW DFT in our DFT code. rev-vdW-DF2 made the structures and vibrations, from starts that learned potentials proposed, and r²SCAN+rVV10, optB88-vdW and RPBE are single points on those structures. optB88-vdW is close kin to rev-vdW-DF2, so their agreement shows little. RPBE has no dispersion, so it binds large fragments too weakly, to the slab and to each other. A star marks what is adsorbed. Energies are electronic, with no zero-point energy unless they say so. PET-MAD ran with D3 dispersion. The slab is Rh120, with its lowest 60 atoms held, in a cell of 1.78 nm² by 27.5 Å, with a dipole correction. Its k-mesh is 2×2 shifted for structures and 2×2 shifted for energies, which are extrapolated from a Gaussian smearing of 0.2 eV. Each energy had a search for lower electronic states. rev-vdW-DF2's also tested for a magnet, and the other methods have spin only where it found one. In a bond or a structure the slab's atoms are marked (s) and the layer's (l), and z is from the slab's highest atom under the layer alone. Atoms count as bonded within 1.22 times the sum of their covalent radii plus 0.1 Å, and hollows of different stacking aren't told apart. Wavenumbers are with the slab held still, so by the reduced mass the stretch of a bond to one of its atoms is too low, by up to about half where that atom is much the lighter. The layer is held still too, so the stretch of a heavy atom's bond to one of its light atoms can be several times too low. The layer's copies are spectators, and whatever the equation names is added to them. Every structure has that same count, which stay whole on the slab but are arranged anew, and its energy is taken against the layer alone, as its own search arranged it, which needn't be the lowest way. What is added can squeeze the spectators into the rest of a small cell, which can cost more than on a wide face at this coverage. Only a metal atom that is added, bare or in a complex, may bond to spectators, and not if one of its ligands is their like. Any other bond to one counts as another species, and so as another step. Whether such a layer would form, or last at a process's temperature, isn't tested here.", "the_layer_alone_in_rev-vdW-DF2": {"copies_by_their_bonds": {"N to 3 Rh": 10, "N to 4 Rh": 4}}, "known_errors": ["Against 9 binding energies of H, O and small molecules on Ru, Rh and Ir, derived from measurements, the mean absolute error was 0.33 eV (29% of the mean size) in rev-vdW-DF2, 0.49 (43%) in r²SCAN+rVV10, 0.33 (29%) in optB88-vdW and 0.29 (25%) in RPBE. In rev-vdW-DF2, all of them were too strong. RPBE's error is mostly that of NH₃ and two alkanes, which it binds too weakly or not at all. In rev-vdW-DF2, 7 differences between them of over 0.2 eV (0.61 on average) were 25% off, and 100% had the right sign. So rev-vdW-DF2 missed our pass mark (0.2 eV and 25%, with differences under 50% off and 85% right in sign). Trends between faces are barely tested. No measured case had a halogen, a precursor or a large ligand, or was on Mo or a compound.", "In all 26 whole reactions that were checked against tabulated enthalpies (of metal halides, carbonyls and RuO₄), all four methods put the way from the gaseous precursor to the film too far uphill, by a mean 1.6 to 1.9 eV a molecule (47% to 57% of the mean size). Their spread doesn't show this error, and how it's shared among the steps is unknown.", "That check is of clean faces. Among spectators only two values were checked, water's binding among O on Ru and CO's barrier to burning among O on Rh (with 0.44 of a layer, against the measured 0.5), and the mean absolute error was 0.18 eV (20% of the mean size) in rev-vdW-DF2, 0.33 (37%) in r²SCAN+rVV10, 0.18 (21%) in optB88-vdW and 0.27 (30%) in RPBE. These are too few for a pass.", "A lower arrangement may exist. A fragment that is no step's reactant has seldom had such a start.", "Of 161 random states and tops on covered faces, a search twice as long from another seed found one lower by over 0.1 eV for 29 (18%), by 1.12 eV at most, and only a higher one for 25. It found one for 1 of the 2 that had none.", "In 14 random cases with no spin in the narrower cells, VASP's r²SCAN+rVV10 gave the saddles' heights over their two ends within 0.008 eV of this program's on average (1.0% of their mean size), and 0.04 eV at worst."], "search": "The learned potential PET-MAD relaxed 56 starts, and then 32 changes to the lowest. The starts brought the free molecule down onto the layer or into a hole in it, or took its poses from the clean face, so a lower form may lie behind a barrier. One more had DFT's state on the clean face, held while the spectators settled. Some were set aside, as it broke up (7 starts); two spectators came within bonding distance (4 starts). Another learned potential relaxed the lowest again. DFT relaxed 6 of the proposed structures.", "reaction": "RhCl(PF3)2(g) → RhCl(PF3)2*", "its_energy_eV": {"covered": {"rev-vdW-DF2": -2.48, "r²SCAN+rVV10": -2.61, "optB88-vdW": -2.67, "RPBE": -1.16, "range": "1.51 eV, 68% of their mean size (0.19 eV without RPBE)", "signs": "agree"}, "clean": {"rev-vdW-DF2": -4.24, "r²SCAN+rVV10": -4.8, "optB88-vdW": -4.23, "RPBE": -2.22}}, "rise_from_the_clean_face_eV": {"rev-vdW-DF2": 1.76, "r²SCAN+rVV10": 2.19, "optB88-vdW": 1.56, "RPBE": 1.06, "range": "1.13 eV, 69% of their mean size (0.63 eV without RPBE)", "signs": "agree"}, "entrance": "PET-MAD pressed the molecule through the layer onto the slab and lifted it off in several ways, and DFT relaxed only the highest point of the lowest one or two, with the height of its centre held and springs that keep its bonds from stretching far, which can raise it. A point whose layer then moved by over 0.8 Å is passed over, so the easiest way in may be lower. It lay 3.5 Å from the slab, and at -0.74 eV against the free molecule in rev-vdW-DF2. So no clear barrier over the gas was seen, but the potential may hide one further in.", "in_rev-vdW-DF2": {"bonded": "Rh to 2 Rh; Rh to a spectator's N", "bonded_on_the_clean_face": "Rh to 5 Rh; Cl to 3 Rh; P to 1 Rh", "bonds_to_the_slab_Å": {"Rh1–Rh(s)": [2.76, 2.93]}, "own_bonds_Å": {"Rh1–Cl2": 2.48, "Rh1–P4": 2.2, "F3–P4": 1.59, "P4–F5": 1.6, "P4–F6": 1.58, "Rh1–P8": 2.2, "F7–P8": 1.58, "P8–F9": 1.6, "P8–F10": 1.6}, "bader_charge_e": -0.39, "bader_charges_e": {"Rh1": 0.23, "Cl2": -0.6, "F3": -0.8, "P4": 2.4, "F5": -0.8, "F6": -0.79, "F7": -0.79, "P8": 2.37, "F9": -0.8, "F10": -0.8}, "work_function_eV": {"the_layer_alone": 3.48, "with_it": 4.55}, "wavenumbers_cm-1": "23 32 34 42 48 54 65 78 92 117 153 155 177 179 221 237 260 276 327 333 344 354 466 484 751 765 775 794 802 835", "to_the_nearest_spectators_Å": ["Rh1–N(l) 1.95", "Cl2–H(l) 2.21", "F5–H(l) 2.38"], "structure_Å": "Rh1 0.00 0.00 2.27; Cl2 2.14 1.19 2.67; F3 -0.60 2.99 3.63; P4 -0.85 1.43 3.72; F5 -2.44 1.49 3.85; F6 -0.52 1.26 5.25; F7 1.08 -1.62 4.89; P8 0.64 -1.79 3.38; F9 1.85 -2.72 2.93; F10 -0.43 -2.95 3.62; Rh(s) -0.75 -1.63 -0.04; Rh(s) -1.31 1.02 0.07; N(l) -1.61 -0.50 1.30; H(l) 3.99 0.62 1.61; H(l) -3.27 2.00 1.69"}, "doubts": ["Some of these results are doubtful; see the notes after them."], "notes_on_the_results": {"doubts": ["In rev-vdW-DF2 1 of 6 starts of RhCl(PF3)2* didn't stay as they were. The lowest of those became RhCl(PF3)* + PF3*, 0.61 eV below the given state, which may be short-lived.", "On PET-MAD 8 of 56 starts of RhCl(PF3)2* broke up, so it may split where it reaches the slab, as most of those starts put it in a ready hole in the layer. Its state is only the lowest that stayed whole.", "RhCl(PF3)2* on the clean face is 0.16 eV higher in rev-vdW-DF2 in the lowest pose found with no bond past the usual limit.", "In rev-vdW-DF2 3 of 5 starts of RhCl(PF3)2* on the clean face didn't stay as they were. The lowest of those became Rh(PF3)* + PF3* + Cl*, 0.68 eV below the given state, which may be short-lived.", "On PET-MAD 63 of 112 starts of RhCl(PF3)2* on the clean face broke up, so it may split as it lands. Its state is only the lowest that stayed whole."]}, "run_times": ["a search for a fragment's layers with the learned potential PET-MAD (200 atoms): 6,459 s on 16 vCPUs (Intel Xeon).", "anneals by molecular dynamics, and relaxations with a learned potential, and not DFT (148 atoms): 104 s on one shared H100.", "relaxations with a learned potential, and not DFT, 2 runs (148 to 158 atoms): 1 to 2 s each on one shared H100.", "rev-vdW-DF2 relaxation of a slab in our DFT code, 10 runs (148 to 158 atoms): 178 to 3,157 s each on 16 vCPUs (AMD EPYC, Intel Xeon).", "rev-vdW-DF2 single point on a slab in our DFT code, with a search for lower electronic states, 6 runs (148 to 158 atoms): 104 to 2,849 s each on 16 vCPUs (AMD EPYC, Intel Xeon).", "a search for a fragment's poses with the learned potential PET-MAD (130 atoms): 2,266 s on 16 vCPUs (AMD EPYC).", "a search for a fragment's poses among spectators with the learned potential PET-MAD (158 atoms): 1,542 s on 16 vCPUs (Intel Xeon).", "a search for spectators' places around a held fragment with the learned potential PET-MAD (158 atoms): 251 s on 16 vCPUs (AMD EPYC).", "r²SCAN+rVV10 single point on a slab in our DFT code, with a search for lower electronic states, 3 runs (148 to 158 atoms): 378 to 554 s each on 16 vCPUs (AMD EPYC, Intel Xeon).", "optB88-vdW single point on a slab in our DFT code, with a search for lower electronic states, 3 runs (148 to 158 atoms): 112 to 905 s each on 16 vCPUs (AMD EPYC, Intel Xeon).", "RPBE single point on a slab in our DFT code, with a search for lower electronic states, 3 runs (148 to 158 atoms): 94 to 479 s each on 16 vCPUs (AMD EPYC, Intel Xeon).", "rev-vdW-DF2 force constants of an adsorbate by finite differences in our DFT code, 2 runs (158 atoms): 2,135 to 2,462 s each on 16 vCPUs (Intel Xeon).", "rev-vdW-DF2 relaxation with a molecule's height held in our DFT code, with the learned potential PET-MAD choosing the steps (158 atoms): 4,184 s on 16 vCPUs (Intel Xeon)."]}